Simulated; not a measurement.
{"material": "GaSe-type Ga₂SeTe (Se–Ga–Ga–Te from the bottom) on GaSe-type Ga₂SeTe (Te–Ga–Ga–Se from the bottom), antiparallel", "series": ["One layer on GaSe-type Ga₂SeTe (Te–Ga–Ga–Se from the bottom), antiparallel, on a common lattice: the upper layer changes", "GaSe-type Ga₂SeTe (Se–Ga–Ga–Te from the bottom) on one layer, antiparallel, on a common lattice: the lower layer changes", "Bilayers of one compound, of GaSe's type, with a centre of inversion: the compound changes"], "method": "Plane-wave PAW DFT in VASP, with static nuclei and a dipole correction, for a free-standing stack. It's relaxed in r²SCAN+rVV10 at 480 eV and 12×12 k-points, and again in each of rev-vdW-DF2, optB86b-vdW and LDA, on that method's own lattice. The lattice is the lone layer's. HSE06-D3(BJ) gives single points on the r²SCAN+rVV10 structures, at 350 eV and 6×6 k-points. Levels are generalised Kohn–Sham ones, on the mesh and the lines of symmetry, or for HSE06 on its mesh and at the main method's edges and valleys. Spin–orbit coupling is left out unless it's named, and starts with spin were tried in r²SCAN+rVV10. Each layer's type of structure is assumed, and it may never have been made in that form. The whole upper layer is shifted along the cell's long diagonal, and at each shift only its mean place in the plane is held. Each stacking keeps its symmetry, which in the hollows is threefold. Barriers and stresses are read from a Fourier series through those energies and slopes. Real bilayers switch by moving their walls, so the barrier gives no coercive field. The FFT grids are set by hand, so that compared runs share them, and VASP warns wherever one is under its accurate size.", "definitions": "In the eclipsed stacking the facing anions lie over each other, and the hollow ones are a third and two thirds of the cell's long diagonal from it. A stacking's letters are its planes' sites from the bottom, with capitals for the anions and a space between layers. Two layers are parallel if the sites run the same way from the first plane of each to its second. The binding energy is against the layers alone on the same lattice, per area of one interface, and a spacing is between the facing planes of atoms.", "known_errors": ["Against measurements, r²SCAN+rVV10's mean absolute error, as a share of their mean, is 16% for the steps of BN's and four dichalcogenides' parallel stacks of 2 to 6 layers (chiefly Wang et al., arXiv:2108.07659, and Cao et al., arXiv:2407.20303; 14 values, mostly too low; 18% in changes between like cases, with 13 of 16 the right way; mark met); 2.8% for a BN bilayer's steps up to 1.7 GPa (arXiv:2609.30491; 5 values, mostly too high; 13% in changes between like cases, with 10 of 10 the right way; mark met); 6% for the splittings at K between the layers of WSe₂ (2 values; 36% in changes between like cases, with 1 of 1 the right way; mark met); 7% for bilayers' shear modes (10 values, mostly too low; 29% in changes between like cases, with 4 of 4 the right way; mark met); 6% for their breathing modes (7 values, mostly too low; 48% in changes between like cases, with 5 of 5 the right way; mark met); 51% for a shear wall's width in WS₂ (Weston et al., arXiv:1911.12664, who don't define it; 1 value, too high; mark missed); 0.3% for hexagonal layers' lattice constants, against their bulk crystals' (11 values, mostly too high; 2.2% in changes between like cases, with 53 of 53 the right way; mark met); 1.6% for the distances between layers' middles, against their bulk crystals' (13 values, mostly too high; 3.4% in changes between like cases, with 67 of 67 the right way; mark met). The marks are our own, and were set beforehand.", "Barriers and binding energies weren't checked against measurements. In an early sample of these bilayers, the bridge's energy differs from the RPA's by 6% (40 cases, and 30% at worst) in r²SCAN+rVV10, and by 77% (40 cases, mostly above, and 124% at worst) in HSE06-D3(BJ). Neither the RPA nor HSE06-D3(BJ) has its own spacings, on which that energy depends steeply.", "The LDA has no long-range dispersion. Its binding energies in an early sample of bilayers differ from r²SCAN+rVV10's by 34% (144 cases, mostly below, and 50% at worst).", "In an early sample, Quantum ESPRESSO differs from VASP by 7% (47 cases, mostly below, and at worst −9.9 against +1.9 mV) in the step, and 11% (56 cases, mostly below, and 18% at worst) in the bridge's energy. Each such percentage is the sum of the differences' sizes over the sum of the values'. A later case can differ by more than the sample's worst.", "A Janus layer's own step differs between the codes through Quantum ESPRESSO's potentials, which were made for PBE. In one MoSSe layer its step is 11% under VASP's with PseudoDojo's and 5% over with SG15's, while harder potentials move VASP's by under 2%.", "Band edges and gaps weren't checked against measurements. These methods' gaps, HSE06's included, are usually under a free layer's quasiparticle gap."], "layers_from_the_bottom": [{"layer": "GaSe-type Ga₂SeTe (Te–Ga–Ga–Se from the bottom)", "structure": "of GaSe's type", "r²SCAN+rVV10": {"own_lattice_constant_A": 3.914, "strain_percent": 0.0, "size_of_its_own_step_V": 0.357}}, {"layer": "GaSe-type Ga₂SeTe (Se–Ga–Ga–Te from the bottom)", "structure": "of GaSe's type", "r²SCAN+rVV10": {"own_lattice_constant_A": 3.914, "strain_percent": 0.0, "size_of_its_own_step_V": 0.357}}], "symmetry": "The pair has a centre of inversion at every shift, so no stacking has a dipole, and it isn't a sliding ferroelectric.", "lattice_constant_A": {"r²SCAN+rVV10": 3.914, "rev-vdW-DF2": 3.945, "optB86b-vdW": 3.935, "LDA": 3.865}, "binding_energy_in_the_lower_hollow_meV_per_A2": {"r²SCAN+rVV10": 14.91, "LDA": 10.28}, "stackings": {"first hollow": {"sites": "AbbA BaaB", "spacing_A": {"r²SCAN+rVV10": 3.279, "rev-vdW-DF2": 3.205, "optB86b-vdW": 3.197, "LDA": 3.079}, "upward_force_left_on_the_upper_layer_eV_per_A_per_cell": {"HSE06-D3(BJ)": -0.078}, "shear_mode_of_rigid_layers_per_cm": {"r²SCAN+rVV10": 12.2, "optB86b-vdW": 12.0, "LDA": 12.7}, "breathing_mode_of_rigid_layers_per_cm": {"r²SCAN+rVV10": 23.6, "rev-vdW-DF2": 23.6, "optB86b-vdW": 24.0, "LDA": 24.8}, "gap_eV": {"r²SCAN+rVV10": 1.502, "rev-vdW-DF2": 0.975, "rev-vdW-DF2 with spin–orbit coupling": 0.804, "optB86b-vdW": 1.035, "LDA": 1.071, "HSE06": 1.872}, "valence_and_conduction_edges_against_the_vacuum_above_eV": {"r²SCAN+rVV10": [-5.232, -3.73], "rev-vdW-DF2": [-5.184, -4.209], "rev-vdW-DF2 with spin–orbit coupling": [-4.982, -4.177], "optB86b-vdW": [-5.152, -4.117], "LDA": [-5.143, -4.073], "HSE06": [-5.466, -3.595]}, "their_places": {"r²SCAN+rVV10": ["0.07 of the way from Γ to K, with 50% and 50% on the layers from the bottom", "Γ, with 50% and 50% on the layers from the bottom"], "rev-vdW-DF2 with spin–orbit coupling": ["Γ, with 50% and 50% on the layers from the bottom", "Γ, with 50% and 50% on the layers from the bottom"], "HSE06": ["0.07 of the way from Γ to K, with 50% and 50% on the layers from the bottom", "Γ, with 50% and 50% on the layers from the bottom"]}}, "second hollow": {"sites": "AbbA CbbC", "energy_over_the_first_hollow_meV_per_cell": {"r²SCAN+rVV10": -4.87, "LDA": -14.94, "HSE06-D3(BJ)": -15.88}, "spacing_A": {"r²SCAN+rVV10": 3.172, "rev-vdW-DF2": 3.044, "optB86b-vdW": 3.044, "LDA": 2.884}, "upward_force_left_on_the_upper_layer_eV_per_A_per_cell": {"HSE06-D3(BJ)": -0.08}, "shear_mode_of_rigid_layers_per_cm": {"r²SCAN+rVV10": 14.3, "optB86b-vdW": 15.7, "LDA": 17.8}, "breathing_mode_of_rigid_layers_per_cm": {"r²SCAN+rVV10": 22.1, "rev-vdW-DF2": 22.3, "optB86b-vdW": 22.6, "LDA": 23.3}, "gap_eV": {"r²SCAN+rVV10": 1.402, "rev-vdW-DF2": 0.866, "rev-vdW-DF2 with spin–orbit coupling": 0.757, "optB86b-vdW": 0.927, "LDA": 0.941, "HSE06": 1.773}, "valence_and_conduction_edges_against_the_vacuum_above_eV": {"r²SCAN+rVV10": [-5.186, -3.784], "rev-vdW-DF2": [-5.121, -4.255], "rev-vdW-DF2 with spin–orbit coupling": [-4.98, -4.224], "optB86b-vdW": [-5.092, -4.165], "LDA": [-5.056, -4.115], "HSE06": [-5.419, -3.646]}, "their_places": {"r²SCAN+rVV10": ["0.07 of the way from Γ to K, with 50% and 50% on the layers from the bottom", "Γ, with 50% and 50% on the layers from the bottom"], "rev-vdW-DF2 with spin–orbit coupling": ["Γ, with 50% and 50% on the layers from the bottom", "Γ, with 50% and 50% on the layers from the bottom"], "HSE06": ["0.07 of the way from Γ to K, with 50% and 50% on the layers from the bottom", "Γ, with 50% and 50% on the layers from the bottom"]}}, "bridge": {"sites": "midway between the hollows", "energy_over_the_first_hollow_meV_per_cell": {"r²SCAN+rVV10": 15.38, "LDA": 13.38, "HSE06-D3(BJ)": 19.07}, "spacing_A": {"r²SCAN+rVV10": 3.372, "LDA": 3.168}, "upward_force_left_on_the_upper_layer_eV_per_A_per_cell": {"HSE06-D3(BJ)": -0.078}}, "eclipsed": {"sites": "AbbA AccA", "energy_over_the_first_hollow_meV_per_cell": {"r²SCAN+rVV10": 77.55, "LDA": 66.9, "HSE06-D3(BJ)": 115.47}, "spacing_A": {"r²SCAN+rVV10": 3.994, "rev-vdW-DF2": 3.894, "optB86b-vdW": 3.878, "LDA": 3.844}, "upward_force_left_on_the_upper_layer_eV_per_A_per_cell": {"HSE06-D3(BJ)": -0.069}}}, "sliding_between_the_hollows": {"methods_agree_on_the_lower_hollow": "yes", "barrier_from_the_lower_hollow_meV_per_cell": {"r²SCAN+rVV10": 20.25, "LDA": 28.48}, "barrier_from_the_lower_hollow_meV_per_A2": {"r²SCAN+rVV10": 1.526, "LDA": 2.201}, "barrier_from_the_higher_hollow_meV_per_cell": {"r²SCAN+rVV10": 15.38, "LDA": 13.54}, "largest_shear_stress_out_of_the_lower_hollow_MPa": {"r²SCAN+rVV10": 351.0, "LDA": 498.0}}, "r²SCAN+rVV10_along_the_long_diagonal": {"shift_from_the_eclipsed_stacking_A": [0.0, 1.13, 2.26, 2.825, 3.39, 3.955, 4.52, 5.65], "energy_meV_per_cell": [77.55, 48.94, 0.0, 8.75, 15.38, 6.78, -4.87, 49.41], "spacing_A": [3.994, 3.666, 3.279, 3.332, 3.372, 3.28, 3.172, 3.664]}, "r²SCAN+rVV10_structure_in_the_second_hollow": {"cell_A": [[3.39, -1.9572, 0.0], [3.39, 1.9572, 0.0], [0.0, 0.0, 27.0]], "fractional_positions": {"Te": "0.0000 0.0000 0.2617; 0.6667 0.6667 0.7383", "Ga": "0.3333 0.3333 0.3110; 0.3333 0.3333 0.4009; 0.3333 0.3333 0.5991; 0.3333 0.3333 0.6890", "Se": "0.0000 0.0000 0.4413; 0.6667 0.6667 0.5587"}}, "run_times": ["r²SCAN+rVV10 relaxation in VASP, 3 runs (4 atoms): 151 to 810 s each on 8 vCPUs (AMD EPYC).", "r²SCAN+rVV10 relaxation in VASP, 3 runs (8 atoms): 607 to 904 s each on 16 vCPUs (AMD EPYC, Intel Xeon).", "r²SCAN+rVV10 relaxation in VASP, 6 runs (8 atoms): 529 to 1,592 s each on 32 vCPUs (AMD EPYC).", "r²SCAN+rVV10 single point and bands in VASP, 2 runs (8 atoms): 228 to 464 s each on 32 vCPUs (AMD EPYC, Intel Xeon).", "r²SCAN+rVV10 single points in VASP, 2 runs (8 atoms): 888 to 1,084 s each on 16 vCPUs (AMD EPYC, Intel Xeon).", "rev-vdW-DF2 relaxation in VASP, 5 runs (4 to 8 atoms): 83 to 701 s each on 8 vCPUs (AMD EPYC, Intel Xeon).", "rev-vdW-DF2 relaxation in VASP, 5 runs (8 atoms): 325 to 510 s each on 16 vCPUs (AMD EPYC, Intel Xeon).", "rev-vdW-DF2 single point and bands in VASP, 2 runs (8 atoms): 163 to 213 s each on 16 vCPUs (AMD EPYC).", "rev-vdW-DF2 single point and bands with spin–orbit coupling in VASP, 2 runs (8 atoms): 655 to 759 s each on 32 vCPUs (AMD EPYC).", "rev-vdW-DF2 single points in VASP, 2 runs (8 atoms): 751 to 857 s each on 8 vCPUs (Intel Xeon).", "optB86b-vdW relaxation in VASP, 5 runs (4 to 8 atoms): 72 to 458 s each on 8 vCPUs (AMD EPYC, Intel Xeon).", "optB86b-vdW relaxation in VASP, 5 runs (8 atoms): 340 to 585 s each on 16 vCPUs (AMD EPYC).", "optB86b-vdW single point and bands in VASP, 2 runs (8 atoms): 169 to 201 s each on 16 vCPUs (AMD EPYC).", "optB86b-vdW single points in VASP, 2 runs (8 atoms): 1,502 to 2,208 s each on 8 vCPUs (AMD EPYC).", "LDA relaxation in VASP, 5 runs (4 to 8 atoms): 62 to 272 s each on 8 vCPUs (AMD EPYC, Intel Xeon).", "LDA relaxation in VASP, 5 runs (8 atoms): 299 to 1,041 s each on 16 vCPUs (AMD EPYC).", "LDA single point and bands in VASP, 2 runs (8 atoms): 104 to 145 s each on 16 vCPUs (AMD EPYC).", "LDA single points in VASP, 2 runs (8 atoms): 534 to 570 s each on 8 vCPUs (AMD EPYC).", "HSE06-D3(BJ) single point in VASP, 4 runs (8 atoms): 416 to 846 s each on 32 vCPUs (AMD EPYC, Intel Xeon).", "r²SCAN+rVV10 single points with spin in VASP, 2 runs (8 atoms): 822 to 1,064 s each on 16 vCPUs (AMD EPYC, Intel Xeon).", "r²SCAN+rVV10 single points of the layers, together and alone, in VASP, 2 runs (8 atoms): 447 to 473 s each on 16 vCPUs (AMD EPYC)."]}